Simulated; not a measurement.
{"formula": "Ir6GaAl5", "space_group": "Cmmm", "property": "relaxed structure and formation energy", "method": {"name": "r²SCAN", "program": "our DFT code", "known_error": "On alloys and other crystals with few anions or none in our tests, it missed measured formation enthalpies by 0.05 eV per atom and volumes by 1.5% on average. Its competing phases and elements may have used any of our builds. Put on one zero, their energies agreed within 0.13 meV per atom in nine of ten, but about one magnetic run in fifty ended in another state."}, "notes": ["A learned potential took the relaxation's first steps, and DFT finished it. No distortion of lower symmetry was looked for, except any that an order of spins or orbitals brings, so the crystal may be unstable against one.", "The values with spin–orbit coupling rest on a further run, with no atom moved. All the others leave it out. In our tests on six compounds, our DFT code and VASP differed by 0.01 eV per atom on average in the coupling's effect on the formation energy.", "The hull is built from a list of measured and predicted phases of these elements, in the same method. Most of those were relaxed by a learned potential and then loosely by DFT, which in a few left the potential's cell as it was.", "In our tests the cohesive energies of 22 transition metals missed by 0.4 eV per atom on average, and a compound carries its elements' errors in proportion.", "The states at the Fermi level are averaged over about 0.1 eV.", "A label such as Ir1 counts that element's sites, in the structure's order.", "The formation energy is relative to fcc Ir, α-Ga and fcc Al.", "Our list of phases has no other structure of this formula, so none was compared."], "values": {"formation_energy_eV_per_atom": -0.933, "energy_above_hull_meV_per_atom": 5, "cohesive_energy_eV_per_atom": 6.23, "band_gap_eV": 0.0, "states_at_fermi_level_per_eV_per_atom": 0.2, "unenhanced_sommerfeld_coefficient_mJ_per_K2_per_mol_of_atoms": 0.47, "density_g_per_cm3": 13.94, "volume_Å3_per_atom": 13.48, "magnetic_order": "none", "formation_energy_with_spin_orbit_eV_per_atom": -0.906, "band_gap_with_spin_orbit_eV": 0.0, "states_at_fermi_level_with_spin_orbit_per_eV_per_atom": 0.2, "dimensions_of_bonding": 3, "is_polar": false, "nearest_neighbours_Å": {"Ir–Al": 2.59, "Ir–Ga": 2.6}, "neighbours": {"Ir1": "6 Al (2 at 2.59, 2 at 2.60 and 2 at 2.61 Å), 2 Ga at 2.60 Å and 6 Ir (1 at 2.99, 4 at 3.00 and 1 at 3.01 Å)", "Ir2": "7 Al (4 at 2.59 and 3 at 2.60 Å), 1 Ga at 2.60 Å and 6 Ir (3 at 2.99, 2 at 3.00 and 1 at 3.01 Å)", "Ga": "8 Ir at 2.60 Å and 6 Al (2 at 3.00 and 4 at 3.01 Å)", "Al1": "8 Ir (4 at 2.59 and 4 at 2.60 Å), 2 Ga at 3.00 Å and 4 Al at 3.00 Å", "Al2": "8 Ir (2 at 2.59, 4 at 2.60 and 2 at 2.61 Å), 4 Al (2 at 2.98 and 2 at 3.00 Å) and 2 Ga at 3.01 Å", "Al3": "8 Ir (6 at 2.59 and 2 at 2.60 Å) and 6 Al (2 at 2.99 and 4 at 3.00 Å)"}, "lowest_mixture_of_other_formulas": [{"formula": "IrAl", "space_group": "Pm-3m", "share_of_atoms": 0.833, "formation_energy_eV_per_atom": -1.037, "structure_is_from": "the Materials Project"}, {"formula": "IrGa", "space_group": "C2/m", "share_of_atoms": 0.167, "formation_energy_eV_per_atom": -0.441, "structure_is_by_analogy": true}], "energy_above_that_mixture_meV_per_atom": 5}, "structure": {"cell": {"a": 4.24, "b": 12.721, "c": 5.996}, "sites": [["Ir", "4k", 0, 0, 0.251], ["Ir", "8n", 0, 0.333, 0.2506], ["Ga", "2b", 0.5, 0, 0], ["Al", "2c", 0.5, 0, 0.5], ["Al", "4i", 0, 0.1675, 0], ["Al", "4j", 0, 0.1669, 0.5]], "relaxed_in": "r²SCAN", "before_relaxation": {"source": "a calculated one from the Alexandria database", "space_group": "P2/m", "cell": {"a": 4.296, "b": 5.996, "c": 6.758, "beta": 107.37}, "sites": [["Ir", "2i", 0, 0.2511, 0], ["Ir", "4o", 0.3325, 0.2507, 0.6655], ["Ga", "1d", 0.5, 0, 0], ["Al", "1e", 0.5, 0.5, 0], ["Al", "2m", 0.1677, 0, 0.3349], ["Al", "2n", 0.167, 0.5, 0.3336]]}}, "notes_on_the_results": {"notes": ["The crystal's relaxation began in space group P2/m with 12 atoms in the primitive cell, and ended within 0.03 Å of the higher symmetry of space group Cmmm.", "The IrGa in the mixture lies 11 meV per atom below a measured form, which is in space group Pm-3m (COD 1523837).", "The relaxed crystal is itself among the listed phases, one from Alexandria.", "No lower state came from starting with parallel spins."]}, "run_times": {"relaxation_and_ground_state": ["The learned potential PET-MAD, first guess at the structure, which DFT may not use (12 atoms): 11 s on 4 vCPUs (AMD EPYC).", "Our DFT code, r²SCAN single point, 2 runs (12 atoms): 12 s (192 k-points, light settings) and 16 s (60 k-points, spin-polarised) on 4 vCPUs (AMD EPYC).", "Our DFT code, r²SCAN single point, 2 runs (12 atoms, 192 k-points, spin-polarised, light settings): 4 to 9 s each on 16 vCPUs (AMD EPYC).", "Our DFT code, r²SCAN relaxation, 2 runs (12 atoms): 13 s (240 k-points, 7 steps) and 18 s (540 k-points, 4 steps) on 16 vCPUs (AMD EPYC).", "Our DFT code, r²SCAN single point with band energies (12 atoms, 270 k-points, bands at 392 k-points): 15 s on 16 vCPUs (AMD EPYC).", "Our DFT code, r²SCAN single point with density of states (12 atoms, 126 k-points, 1,008-point k-mesh for the density of states): 10 s on 16 vCPUs (AMD EPYC).", "Our DFT code, r²SCAN+SOC single point with density of states (12 atoms, 126 k-points, 1,008-point k-mesh for the density of states): 55 s on 16 vCPUs (AMD EPYC).", "Together these used 36 vCPU-minutes."]}}